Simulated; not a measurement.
{"formula": "RhRuF6", "space_group": "P312", "property": "refractive index and optical absorption", "method": {"name": "r²SCAN by independent particles, moved to HSE06's gap, without excitons, local fields, phonons or spin–orbit coupling", "program": "dft", "known_error": "We have no test on magnets, and in our tests on 54 other crystals with direct gaps over 1.2 eV, it missed the refractive index measured below the gap by 3% on average."}, "notes": ["The onsets share the error of HSE06's gap. In our one test on a magnet of a 4d or 5d metal HSE06's gap was about 2 eV wider than the measured one, and in 44 magnetic insulators of 3d metals it missed by 0.7 eV on average.", "The remaining notes are on the crystal's structure and ground state.", "r²SCAN can choose the wrong magnetic order, or give one to a crystal that really has none."], "caution": "Some of these results are doubtful; see the notes after them.", "values": {"refractive_index_at_long_wavelengths": 2.19, "electronic_permittivity": 4.79, "refractive_index_at_589_nm": 2.47, "refractive_index_at_589_nm_by_polarisation": {"across c": 2.37, "along c": 2.65}, "birefringence_at_long_wavelengths": 0.152, "birefringence_at_589_nm": 0.289, "abbe_number": null, "onset_of_direct_absorption_at_1_per_μm_eV": 2.54, "onset_above_band_gap_eV": 0.04, "onset_of_direct_absorption_at_10_per_μm_eV": 2.62, "direct_absorption_at_589_nm_per_μm": 0, "efficiency_of_an_ideal_solar_cell_0.5_μm_thick_by_direct_absorption_percent": 11.4}, "structure": {"cell": {"a": 4.84, "c": 4.57}, "sites": [["Rh", "1a", 0, 0, 0], ["Ru", "1d", "1/3", "2/3", 0.5], ["F", "6l", 0.3438, 0.0057, 0.2476]], "relaxed_in": "r²SCAN", "starting_structure": "a calculated one from the Alexandria database"}, "ground_state": {"method": "r²SCAN", "program": "dft", "energy_above_hull_meV_per_atom": 18, "magnetic_order": "antiferromagnetic", "kind_of_order_is_decided_in_this_method": false}, "notes_on_the_results": {"notes": ["Every transition is moved up by 1.73 eV, which makes the least direct gap 2.54 eV, as in HSE06. The band gap in HSE06 is 2.50 eV, and without phonons nothing is absorbed between the two.", "The transition across r²SCAN's least direct gap is forbidden or nearly so: its Kane energy 2|p|²/m is under 0.01 eV. No transition at that point up to 3.0 eV higher has a mean Kane energy of 1 eV. But absorption is strong just above that gap, so the transition across the least direct gap doesn't describe the edge.", "The polarisations' onsets lie close together: their spread, from where one reaches 1 per μm to where all do, is 0.03 eV.", "Up to 10 eV, the mean ε₂, smoothed by 0.1 eV, has 6 peaks, of which the lowest in energy and the most prominent are 6.0 at 3.0 eV, 5.9 at 3.5 eV, 2.4 at 5.2 eV and 4.8 at 9.4 eV.", "The mean index rises by 0.6356 from 656 to 486 nm, for an Abbe number of 2.3, which doesn't count, since the crystal absorbs at or near those wavelengths.", "Sunlight (AM1.5G) offers 6.2 mA/cm² above the band gap of 2.50 eV, of which a film 500 nm thick on a mirror, with no reflection at its front, absorbs 5.6. With only the radiative loss of a perfect absorber with that gap, a film's efficiency would be 11.4%. That is as uncertain as the absorption near the edge.", "The shift exceeds the gap that it corrects, so the strength of the absorption near the edge is uncertain. Where that absorption is strong, the index is uncertain too, even at long wavelengths. In a magnet one shift for all transitions is crude, and those within an ion's own shell, which colour many such crystals, are missing.", "The order of its spins splits polarisations that the given structure makes alike, so the spread of the onsets is unsure, and the birefringence may owe something to that order.", "The remaining notes are on the crystal's structure and ground state.", "The crystal lies 18 meV per atom above another structure of this formula, one from OQMD in space group R-3.", "The magnetic order is undecided, since the lowest states are too close to rank with confidence.", "The gap depends on the order: in r²SCAN and on the same k-points, another state, with a net moment of 1.0 μB per formula unit, has a gap that is 0.13 eV narrower.", "Without a U, the gap in r²SCAN of a compound with moments on an open d shell can be several times too narrow.", "The ground state leaves out spin–orbit coupling, which is strong on Ru, and can change or remove the moments, and with them the order and any gap."]}, "run_times": {"this_property": ["HSE06 single point with band energies (16 atoms, 45 k-points, bands at 8 k-points, spin-polarised): 96 s on 16 vCPUs (AMD EPYC).", "r²SCAN single point with independent-particle optics (16 atoms, 256 k-points, 138 bands, k·p interpolation between the k-points, spin-polarised): 90 s on 16 vCPUs (AMD EPYC).", "r²SCAN single point with independent-particle optics (16 atoms, 256 k-points, 1 k-point for the optics, 41 empty bands, spin-polarised): 47 s on 16 vCPUs (AMD EPYC).", "Together these used 62 vCPU-minutes."]}}